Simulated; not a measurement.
{"subject": "Diffusion of one Mo adatom on one layer of pseudomorphic Ta on W(110)", "series": ["Adatoms on one layer of pseudomorphic Ta on W(110), in which the adatom changes", "Mo adatoms on W(110), with a pseudomorphic cap beneath them, in which the cap changes"], "substrate": "The cell has Ta₁₆W₄₈ and one adatom, in 10.95 × 10.95 Å at 109°, and is 22.2 Å high. It was cut from the bcc crystal (a = 3.162 Å in r²SCAN+rVV10), with close-packed rows along x, and its lowest 32 atoms are held. The added element's arrangement is a chosen model, begun on the sites that continue the metal's own stacking, and wasn't compared with others, such as mixed, clustered or misfitted ones. The clean slab was relaxed in each semilocal method, also from one random shake, which found nothing lower by over 0.02 eV. No other reconstruction was tried, whatever the real face does.", "method": {"r²SCAN+rVV10": "Plane-wave PAW in the DFT code, with a cutoff of 450 eV (the middle of a smooth one), 3 × 3 k-points centred on Γ, Gaussian smearing of 0.15 eV extrapolated to zero, and a dipole correction. Spin is collinear, with a free moment. Each site and saddle is converged to 0.03 eV/Å on DFT's own forces, and each saddle's DFT curvature along its path is negative or nearly zero, unless a doubt says otherwise. Forces had an SCF tolerance of 1e-6 eV an atom, which is looser than the default. Each energy had the default, and the program's search for lower electronic states.", "PBEsol": "Converged in the same way at its own lattice constant (-0.2%), with a cutoff of 420 eV. Its points began at r²SCAN+rVV10's, and it had no search of its own for other sites or paths.", "RPBE": "Converged in the same way at its own lattice constant (+1.1%), with a cutoff of 420 eV. Its points began at r²SCAN+rVV10's, and it had no search of its own for other sites or paths.", "search": "The learned potential PET-MAD-S v1.6.0 and then PET-OMat-S v1.0.0, corrected to this case's 9 r²SCAN+rVV10 points, proposed the structures. From 6 unlike places it found 1 site and traced 2 paths between sites, and 2 exchanges with one surface atom, of which DFT followed the lowest if it came within about 0.6 eV of the hops. Every energy here is DFT's, but which sites a saddle joins, and the stability of each point in other directions, rest on that corrected potential. An exchange that DFT didn't follow can still end far below the adatom's lowest site.", "left_out": "The energies have no zero-point or thermal part, and no spin–orbit coupling. The cell is neutral, and the surface has no defects but those named."}, "known_errors": ["No measurement on a strained, capped, alloyed or partly covered metal was compared. Against 87 measured barriers on flat faces, mostly of metals, r²SCAN+rVV10's median error is 26% (0.08 eV), more often too high than too low, which misses our mark of 20%. Between cases that share an adatom or a substrate and differ by over 0.1 eV, it has the right order in 169 of 186 pairs, with a mean error of 47% of the mean difference. The measurements have errors too, and those of different laboratories sometimes differ severalfold. On the 67 that all three have, the median errors are 25% in r²SCAN+rVV10, 26% in PBEsol and 19% in RPBE.", "Against 26 measured adsorption energies of metal atoms, nearly all on metals, r²SCAN+rVV10's median error is 26% (0.53 eV; always guessing the measured median gives 15%), and it binds too strongly in 21. That misses our mark of 10%.", "A harder search from other starts, begun on another potential, was made for 24 random cases of this sort. It changed none of 31 barriers by over 0.03 eV, and 2 more had a value in only one of the searches. Rearranged structures are only met by chance, and it met one over 0.1 eV below the usual search's lowest in 1 of those cases. In one its lowest site was 1.6 eV (20%) higher.", "In 15 random cases on flat metals, two more layers with a finer k-mesh and more vacuum changed barriers by a mean of 0.01 eV (2% of their mean size) and at most 0.03 eV, and adsorption energies by a mean of 0.04 eV (1% or less of their mean size) and at most 0.14 eV. In 1 case the larger cell gave no barrier. In one more the two cells' lowest sites were unlike structures, 2.8 eV apart.", "In 11 random cases on flat metals, a wider cell changed barriers by a mean of 0.01 eV (3% of their mean size) and at most 0.07 eV, and adsorption energies by a mean of 0.04 eV (1% of their mean size) and at most 0.11 eV. In one more the two cells' lowest sites were unlike structures, 1.1 eV apart."], "meanings": "An adsorption energy is from the clean slab and the free atom, and is negative where the atom binds. A barrier for hopping is the highest saddle on the lowest route that was found from the adatom's lowest site to a copy of it, less that site's energy. A structure counts as rearranged, and not as a site, if an atom of the slab has left its place, or if the adatom lies over 2 Å below where it would touch the slab from above (by covalent radii).", "energies_eV": {"barrier for hopping, in the easiest direction": {"r²SCAN+rVV10": 0.45, "PBEsol": 0.517, "RPBE": 0.487}, "adsorption energy": {"r²SCAN+rVV10": -4.244, "PBEsol": -5.28, "RPBE": -4.155}}, "agreement_between_methods": ["The barrier for hopping spans 0.067 eV among these 3 methods, or 14% of their mean size.", "The adsorption energy spans 1.125 eV among these 3 methods, or 25% of their mean size.", "They agree on the sign of each energy that more than one of them gives."], "rates_per_second": {"about": "At 25, 100, 250 and 400 °C, for crossing one copy of that saddle from the site that its barrier counts from, by transition-state theory with no tunnelling or recrossing. Every method takes r²SCAN+rVV10's prefactors, which treat the adatom alone, on a held slab, as a quantum harmonic oscillator. The prefactors haven't been checked against measurements, and an error of 0.1 eV in a barrier changes a rate 49-fold at 25 °C and 5.6-fold at 400 °C.", "hopping, in the easiest direction": {"prefactor": "2.2e12, 2.2e12, 2.2e12, 2.2e12 (from vibrations of 1.7, 4.0 and 6.6 THz at the site, and 3.5 and 5.8 THz across the saddle)", "r²SCAN+rVV10": "5.5e4, 1.8e6, 1.0e8, 9.3e8", "PBEsol": "4.0e3, 2.3e5, 2.3e7, 2.9e8", "RPBE": "1.3e4, 5.8e5, 4.4e7, 4.9e8", "fastest_over_slowest": "14, 8, 4.4, 3.2"}}, "routes_in_r²SCAN+rVV10": {"barrier for hopping, in the easiest direction": "Routes of this height span the whole plane. On the corrected potential one of them has 1 move, of 2.7 Å, and advances by (2.7, 0.0) Å."}, "sites_and_saddles_in_r²SCAN+rVV10": {"lowest site": {"place": "a long bridge (the lattice's own site)", "nearest_neighbours_A": "2 Ta at 2.50, 2 Ta at 2.83", "height_over_the_clean_slab's_outermost_atom_A": 1.87, "most_displaced_atom_of_the_slab": "Ta, by 0.11 Å", "adatom's_Bader_charge_e": -0.45, "adatom's_Hirshfeld_moment_muB": 0.0, "change_in_the_work_function_eV": -0.41, "atoms_around_the_adatom_A": "Mo 0.00 0.00 0.00; Ta 0.93 1.31 -1.91; Ta -0.93 -1.32 -1.91; Ta -1.81 1.28 -1.76; Ta 1.81 -1.28 -1.76; W 0.00 0.00 -4.15"}, "saddle of the hop": {"energy_over_the_lowest_site_eV": 0.45, "place": "a short bridge", "nearest_neighbours_A": "2 Ta at 2.47", "height_over_the_clean_slab's_outermost_atom_A": 1.97, "most_displaced_atom_of_the_slab": "Ta, by 0.11 Å", "adatom's_Bader_charge_e": -0.37, "adatom's_Hirshfeld_moment_muB": 1.18, "cell's_moment_muB": 0.89, "change_in_the_work_function_eV": -0.46, "adatom's_rough_share_of_the_motion_along_the_path": 0.97, "atoms_around_the_adatom_A": "Mo 0.00 0.00 0.00; Ta -0.47 1.35 -2.01; Ta 0.47 -1.35 -2.01; Ta 2.22 1.24 -1.89; Ta -2.23 -1.24 -1.89; Ta 3.21 -1.31 -1.94; Ta -3.21 1.31 -1.93"}}, "clean_surface": {"work_function_eV": {"r²SCAN+rVV10": 4.97, "PBEsol": 4.85, "RPBE": 4.64}, "top_layer's_d_band_centre_from_the_Fermi_level_eV": {"r²SCAN+rVV10": {"Ta": 1.08}}}, "free_atom": {"moment_muB": {"r²SCAN+rVV10": 6.0, "PBEsol": 6.0, "RPBE": 6.0}}, "run_times": ["r²SCAN+rVV10 relaxation of a bulk metal in the DFT code (1 atoms): 9 s on 8 vCPUs (AMD EPYC).", "r²SCAN+rVV10 relaxation of a clean slab (64 atoms): 888 s on 16 vCPUs (AMD EPYC).", "search for sites and paths on the learned potential PET-MAD-S v1.6.0 (65 atoms): 306 s on 8 vCPUs (AMD EPYC).", "r²SCAN+rVV10 single points that steer the search in the DFT code, 3 runs (65 atoms): 298 to 477 s each on 16 vCPUs (AMD EPYC, Intel Xeon).", "search for sites and paths on the learned potential PET-OMat-S v1.0.0, corrected to the DFT points so far, 3 runs (65 atoms): 99 to 156 s each on 8 vCPUs (AMD EPYC, Intel Xeon).", "r²SCAN+rVV10 points that settle a minimum, and its search for lower states, in the DFT code (65 atoms): 1,408 s on 16 vCPUs (AMD EPYC).", "r²SCAN+rVV10 points that settle a saddle, and its search for lower states, in the DFT code (65 atoms): 1,314 s on 16 vCPUs (Intel Xeon).", "r²SCAN+rVV10 single point of a clean slab, with the search for lower states, in the DFT code (64 atoms): 965 s on 16 vCPUs (AMD EPYC).", "r²SCAN+rVV10 states of a free atom in the DFT code (1 atoms): 25 s on 8 vCPUs (AMD EPYC).", "r²SCAN+rVV10 single points for the adatom's vibrations in the DFT code, 2 runs (65 atoms): 321 to 598 s each on 16 vCPUs (AMD EPYC, Intel Xeon).", "PBEsol relaxation of a bulk metal in the DFT code (1 atoms): 8 s on 8 vCPUs (AMD EPYC).", "PBEsol relaxation of a clean slab, 2 runs (64 atoms): 21 to 230 s each on 16 vCPUs (AMD EPYC).", "PBEsol single point of a clean slab, with the search for lower states, in the DFT code (64 atoms): 227 s on 16 vCPUs (AMD EPYC).", "PBEsol states of a free atom in the DFT code (1 atoms): 10 s on 8 vCPUs (AMD EPYC).", "PBEsol points that settle a minimum, and its search for lower states, in the DFT code (65 atoms): 333 s on 16 vCPUs (AMD EPYC).", "PBEsol points that settle a saddle, and its search for lower states, in the DFT code (65 atoms): 1,019 s on 16 vCPUs (Intel Xeon).", "RPBE relaxation of a bulk metal in the DFT code (1 atoms): 7 s on 8 vCPUs (AMD EPYC).", "RPBE relaxation of a clean slab, 2 runs (64 atoms): 22 to 255 s each on 16 vCPUs (AMD EPYC).", "RPBE single point of a clean slab, with the search for lower states, in the DFT code (64 atoms): 260 s on 16 vCPUs (AMD EPYC).", "RPBE states of a free atom in the DFT code (1 atoms): 9 s on 8 vCPUs (AMD EPYC).", "RPBE points that settle a minimum, and its search for lower states, in the DFT code (65 atoms): 359 s on 16 vCPUs (AMD EPYC).", "RPBE points that settle a saddle, and its search for lower states, in the DFT code (65 atoms): 752 s on 16 vCPUs (AMD EPYC)."]}